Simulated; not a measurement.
{"material": "amorphous Ge₂₉Se₆₅Te₆", "family": "infrared chalcogenide glasses", "design": {"base": "Se", "second": "Te", "second_percent": 6, "third": "Ge", "third_percent": 29, "fourth": null, "fourth_percent": 0}, "nominal_atomic_percent": {"Ge": 29.0, "Se": 65.0, "Te": 6.0}, "method": "One cell of this glass, which learned potentials quenched from the melt and DFT then relaxed. One cell's values scatter about the glass's. The melts were cooled under a load, which was chosen to bring six trial glasses near their measured densities. So fast a quench leaves more disorder than a real glass has, and the composition may really crystallise or unmix. VASP then calculated the cells in r²SCAN+rVV10 at one k-point, without spin. A cell counts as relaxed if no force is over 0.15 eV/Å. A learned potential proposes how the ions follow a strain or a field, and directions in which it slides are pinned. That can leave one cell's modulus a fifth too high. The moduli are Voigt's averages, an upper bound. Neighbours are counted within 0.4 Å of the sum of their covalent radii but not across four-membered rings, and their means are over the atoms. The mean bond length averages each kind of bond's median. The formation energy is from the elements' crystals and molecules, whose runs had their own cutoff and k-meshes, with no correction. The electrons' responses are plain r²SCAN's. The spectrum is of independent electrons on a finer mesh, with the empty bands raised by HSE06's shift. Tauc's line is fitted where α is 100,000 to 400,000 per cm. The index is at 1550 nm, from that spectrum alone. The index leaves out the defects' absorption, below the Tauc gap or under 0.25 eV in r²SCAN. A nearly gapless cell's index can be a fifth from the others'.", "check_against_measurements": {"summary": "Against measurements on chalcogenide films and glasses, this method's mean error, and its root-mean-square error in a change, were: density 3% low and 4% (32 cases, and 1 with no value); Young's modulus 14% low and 20% (32 cases); index 7% high and 11% (18 cases); dielectric constant κ 4% high and 24% (8 cases, and 2 with no value); Tauc gap 22% low and 29% (27 cases). Over amorphous materials of all sorts, they were 1% high and 2% for 50 bond lengths, and 1% high and 13% for 53 coordination numbers. Between like materials the Tauc gap did no better than predicting no change. There were too few cases to judge dielectric constant κ. No formation energy or thermal conductivity was compared.", "properties": {"density": {"bar": "met", "least_change_taken_as_resolved": "10%"}, "Young's modulus": {"bar": "missed, with an error in a change of 20%, against a bar of 13% and 44% for predicting no change", "least_change_taken_as_resolved": "22%"}, "refractive index": {"bar": "missed, with an error in a change of 11%, against a bar of 3.5% and 22% for predicting no change", "least_change_taken_as_resolved": "13%"}, "mean bond length": {"bar": "missed, with an error in a change of 2.7% among films, against a bar of 2% and 22% for predicting no change", "least_change_taken_as_resolved": "4%"}, "mean coordination number": {"bar": "missed, with an error in a change of 13% (15% among films), against a bar of 10% and 69% for predicting no change", "least_change_taken_as_resolved": "17%"}}, "failed": {"Tauc gap, between like materials": "an error in a change of 29%, against a bar of 9% and 24% for predicting no change"}}, "atoms_in_the_cell": {"Ge": 29, "Se": 65, "Te": 6}, "density_g_per_cm3": 4.362, "youngs_modulus_gpa": 16.46, "mean_coordination": 2.58, "mean_bond_length_angstrom": 2.4, "formation_energy_ev_per_atom": -0.171, "static_dielectric_constant": 9.47, "refractive_index": 2.608, "tauc_gap_ev": 1.502, "bulk_modulus_gpa": 13.469, "shear_modulus_gpa": 6.349, "electronic_dielectric_constant": 6.595, "hse06_gap_between_levels_at_gamma_ev": 1.341, "failures": [], "structure_from_the_learned_potential": {"cubic_cell_side_angstrom": 14.502, "positions_angstrom": {"Ge": [[0.455, 0.865, 8.672], [13.369, 6.489, 4.592], [10.855, 3.468, 12.159], [10.287, 2.139, 4.356], [6.528, 10.735, 6.652], [0.203, 6.16, 1.15], [10.518, 10.043, 12.269], [9.838, 5.066, 9.816], [12.375, 9.034, 9.402], [1.556, 13.351, 10.999], [6.769, 0.824, 12.513], [5.706, 7.201, 13.619], [10.979, 4.417, 6.315], [14.14, 9.448, 5.084], [0.783, 7.785, 9.752], [5.581, 14.128, 5.977], [6.605, 13.331, 9.307], [10.818, 13.973, 2.262], [1.397, 3.825, 10.251], [6.802, 7.817, 5.591], [2.633, 10.814, 13.362], [3.359, 12.926, 3.649], [13.516, 12.002, 7.53], [9.321, 12.767, 11.556], [11.926, 11.12, 2.442], [6.843, 8.243, 1.813], [5.075, 11.327, 1.694], [7.245, 4.242, 12.156], [14.338, 3.31, 13.575]], "Se": [[3.121, 3.393, 8.643], [1.729, 0.069, 3.129], [5.297, 4.898, 13.339], [7.398, 12.64, 5.538], [6.006, 0.739, 8.004], [6.346, 5.802, 6.822], [5.506, 11.295, 8.713], [9.149, 0.286, 12.758], [13.586, 5.551, 13.656], [8.367, 0.885, 3.759], [13.883, 2.876, 9.4], [7.959, 7.624, 14.31], [3.614, 12.815, 6.009], [7.619, 6.856, 3.564], [12.137, 12.756, 0.727], [5.879, 1.379, 14.491], [6.452, 2.47, 10.826], [13.877, 13.377, 9.652], [10.851, 9.163, 1.662], [14.065, 9.502, 10.99], [7.171, 10.498, 2.384], [8.338, 10.887, 12.653], [5.241, 13.575, 2.36], [10.021, 4.504, 4.143], [2.636, 11.277, 11.001], [4.609, 7.776, 1.162], [0.854, 12.089, 14.306], [9.017, 3.702, 13.681], [9.988, 6.099, 7.673], [1.441, 6.004, 11.165], [1.279, 14.143, 13.225], [11.57, 5.596, 11.354], [8.366, 9.208, 6.719], [2.038, 8.48, 13.469], [2.631, 0.395, 9.567], [1.856, 2.798, 12.357], [0.453, 0.584, 6.33], [4.972, 9.311, 5.53], [12.458, 1.93, 13.063], [11.589, 12.08, 11.658], [3.026, 10.742, 2.763], [1.017, 7.537, 4.646], [12.115, 1.296, 3.1], [5.169, 8.7, 11.789], [9.968, 2.707, 10.059], [12.763, 5.794, 2.432], [10.246, 8.624, 10.336], [2.793, 8.693, 8.751], [8.768, 0.375, 1.465], [4.919, 11.225, 13.845], [4.482, 5.097, 5.565], [11.588, 10.782, 7.981], [10.443, 12.244, 3.916], [8.946, 13.058, 9.228], [0.583, 2.789, 1.279], [13.489, 7.234, 8.309], [2.002, 4.649, 1.492], [7.792, 5.998, 10.646], [0.777, 10.533, 6.906], [5.34, 1.511, 4.439], [0.869, 8.443, 1.065], [14.165, 10.95, 3.245], [5.692, 13.447, 11.47], [12.037, 8.369, 5.3], [13.356, 4.623, 6.068]], "Te": [[10.523, 1.979, 6.941], [12.81, 13.766, 5.823], [2.354, 5.184, 6.923], [2.858, 1.914, 4.556], [4.707, 7.318, 9.664], [12.156, 8.943, 14.001]]}}, "structure_relaxed_by_dft": {"cubic_cell_side_angstrom": 14.498, "positions_angstrom": {"Ge": [[0.469, 0.832, 8.616], [13.37, 6.434, 4.587], [10.893, 3.482, 12.158], [10.307, 2.177, 4.332], [6.496, 10.781, 6.676], [0.244, 6.164, 1.163], [10.533, 10.025, 12.266], [9.86, 5.085, 9.819], [12.354, 9.008, 9.378], [1.611, 13.307, 10.933], [6.816, 0.853, 12.54], [5.697, 7.236, 13.616], [10.994, 4.434, 6.346], [14.111, 9.427, 5.065], [0.781, 7.76, 9.709], [5.532, 14.162, 6.032], [6.598, 13.353, 9.339], [10.759, 13.947, 2.253], [1.43, 3.791, 10.195], [6.757, 7.848, 5.63], [2.641, 10.763, 13.335], [3.304, 12.949, 3.709], [13.492, 11.981, 7.475], [9.325, 12.762, 11.557], [11.834, 11.07, 2.466], [6.792, 8.252, 1.855], [5.02, 11.34, 1.745], [7.276, 4.258, 12.173], [14.4, 3.345, 13.538]], "Se": [[3.139, 3.343, 8.569], [1.713, 0.124, 3.148], [5.326, 4.925, 13.35], [7.364, 12.686, 5.561], [6.004, 0.779, 8.05], [6.301, 5.819, 6.848], [5.483, 11.33, 8.746], [9.2, 0.29, 12.755], [13.672, 5.597, 13.616], [8.348, 0.967, 3.727], [13.894, 2.857, 9.35], [7.932, 7.678, 14.347], [3.562, 12.835, 6.07], [7.54, 6.848, 3.61], [12.063, 12.664, 0.72], [5.973, 1.429, 0.033], [6.434, 2.495, 10.853], [13.901, 13.339, 9.592], [10.906, 9.033, 1.665], [14.06, 9.481, 10.962], [7.106, 10.502, 2.462], [8.36, 10.886, 12.683], [5.198, 13.583, 2.432], [10.052, 4.562, 4.163], [2.686, 11.214, 10.972], [4.563, 7.785, 1.177], [0.815, 12.015, 14.201], [9.061, 3.697, 13.687], [10.012, 6.143, 7.689], [1.464, 5.968, 11.112], [1.28, 14.08, 13.172], [11.629, 5.589, 11.326], [8.324, 9.242, 6.758], [2.026, 8.427, 13.455], [2.66, 0.398, 9.51], [1.882, 2.756, 12.294], [0.436, 0.507, 6.27], [4.93, 9.349, 5.56], [12.495, 1.964, 13.088], [11.592, 12.057, 11.602], [2.949, 10.775, 2.787], [1.006, 7.524, 4.601], [12.113, 1.272, 3.083], [5.244, 8.692, 11.74], [9.959, 2.714, 10.065], [12.811, 5.682, 2.424], [10.225, 8.61, 10.329], [2.813, 8.636, 8.722], [8.718, 0.406, 1.448], [4.907, 11.199, 13.888], [4.464, 5.152, 5.52], [11.57, 10.759, 7.946], [10.375, 12.249, 3.953], [8.939, 13.065, 9.23], [0.734, 2.792, 1.219], [13.456, 7.202, 8.289], [2.091, 4.691, 1.443], [7.825, 6.028, 10.678], [0.769, 10.522, 6.885], [5.268, 1.549, 4.502], [0.859, 8.47, 1.062], [14.082, 10.981, 3.279], [5.742, 13.45, 11.531], [12.018, 8.316, 5.265], [13.366, 4.569, 6.071]], "Te": [[10.503, 1.978, 6.936], [12.747, 13.747, 5.779], [2.364, 5.208, 6.918], [2.784, 1.91, 4.691], [4.762, 7.299, 9.627], [12.21, 8.973, 14.0]]}}, "run_times": ["melt and quench on a learned NEP in LAMMPS, and an anneal on PET-MAD-S 1.6, 6 runs (100 atoms): 1,108 to 1,521 s each on 4 vCPUs (AMD EPYC).", "r²SCAN+rVV10 relaxation in VASP, 6 runs (100 atoms): 344 to 3,184 s each on 16 vCPUs (AMD EPYC, Intel Xeon).", "r²SCAN response to a field in VASP, 4 runs (100 atoms): 2,121 to 2,799 s each on 16 vCPUs (AMD EPYC, Intel Xeon).", "r²SCAN+rVV10 force constants in VASP, 4 runs (100 atoms): 357 to 1,130 s each on 16 vCPUs (AMD EPYC, Intel Xeon).", "r²SCAN+rVV10 elastic constants in VASP, 6 runs (100 atoms): 970 to 1,859 s each on 16 vCPUs (AMD EPYC).", "HSE06 levels in VASP, 4 runs (100 atoms): 129 to 296 s each on 16 vCPUs (AMD EPYC, Intel Xeon).", "r²SCAN optical spectrum in VASP, 4 runs (100 atoms): 439 to 660 s each on 16 vCPUs (AMD EPYC)."]}